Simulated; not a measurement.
{"formula": "Ca2Si", "space_group": "P6_3/mmc", "property": "band gap", "method": {"name": "HSE06, without phonons or spin–orbit coupling", "program": "dft", "known_error": "In our tests HSE06 closed several narrow gaps, of up to 0.3 eV, and an optical one of 0.75 eV. A zero can also be false where the real crystal has a lower symmetry."}, "caution": "The crystal's structure or ground state is in some doubt; see the notes after the results.", "structure": {"cell": {"a": 5.074, "c": 6.991}, "sites": [["Ca", "2a", 0, 0, 0], ["Ca", "2c", "1/3", "2/3", 0.25], ["Si", "2d", "1/3", "2/3", 0.75]], "relaxed_in": "r²SCAN", "starting_structure": "a calculated one from the Alexandria database"}, "values": {"band_gap_eV": 0.0}, "measured": ["Measured on Ca2Si (Pnma): band gap 0.9 eV (298 K, from conductivity slope or optical absorption edge, not stated which).", "Measured on Ca2Si (Pnma): band gap 0.9 eV (298 K)."], "ground_state": {"method": "r²SCAN", "program": "dft", "energy_above_hull_meV_per_atom": 54, "band_gap_eV": 0.0, "magnetic_order": "none"}, "notes_on_the_results": {"notes": ["The valence and conduction bands overlap, by at least 0.46 eV.", "The remaining notes are on the crystal's structure and ground state.", "The crystal lies 54 meV per atom above another structure of this formula, one from the Materials Project in space group Pnma."]}, "run_times": {"this_property": ["HSE06 single point with band energies (6 atoms, 108 k-points, bands at 3 k-points): 21 s on 16 vCPUs (Intel Xeon)."]}}